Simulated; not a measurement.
{"formula": "CaReO4", "space_group": "Pbcn", "property": "orbital make-up of the electronic states", "method": {"name": "r²SCAN, with Löwdin's projections of the states", "program": "our DFT code", "known_error": "In our tests on 61 crystals, our DFT code and VASP agreed within 0.05 eV on a centre and 1 point on a share nine times in ten, but another choice of orbitals often changes a share by 10 to 60% of itself, and typically moves a centre by 0.1 eV, or by 0.3 for an early metal's d and 0.7 for a metal's p."}, "notes": ["Our DFT code projects the states on free atoms' orbitals, made orthogonal by Löwdin's method, and our own script averages over energy, so counts and shares are approximate.", "A shell's centre is the mean energy of the middle 80% of its filled states, over all its element's atoms, and its marks are the means around their 10% and 90% points. Its count includes its share of the bonds, so a formally empty shell has one too.", "What a shell has below the lowest energy that is counted, as in the 2s bands of N, O and F, is left out, so its count can be short.", "Energies are from the valence-band top, and states are counted down to −12 eV. A shell may have gaps between its marks, so its centre is a mean and needn't be a level. Weight in a distant band can pull a mark far out, and the centre too.", "The shares of the highest filled and the lowest empty state are means over any states that are degenerate with them. Those within 0.3 eV can differ, since a flatter band nearby can outweigh that state.", "The rest of the states lies in shells that aren't named, such as most elements' outer s, or in no orbital, as between the atoms. Most metals' empty p shells aren't projected on, so their neighbours' counts and shares take in part of that weight.", "The empty d shell of Ca is projected on for the shares, and not for the counts.", "The d shell of Ca is wide enough to take in part of the neighbours' states, so its weight in the filled states can be too high.", "These states are calculated without spin–orbit coupling, which would split Re 5d.", "The remaining notes are on the crystal's structure and ground state.", "The magnetic orders were compared without spin–orbit coupling, which is strong on Re, and can change which is lowest.", "r²SCAN can choose the wrong magnetic order, or give one to a crystal that really has none."], "caution": "The crystal's structure or ground state is in some doubt; see the notes after the results.", "values": {"filled_shells": {"Re 5d": {"electrons_per_atom": 4.1, "centre_eV": -6.38, "lower_mark_eV": -8.1, "upper_mark_eV": -1.1}, "O 2p": {"electrons_per_atom": 4.9, "centre_eV": -4.98, "lower_mark_eV": -7.6, "upper_mark_eV": -3.3}}, "shares_within_0.3_eV_of_the_valence_band_top_percent": {"Re 5d": 57, "O 2p": 37, "Ca 3d": 2, "the rest": 3}, "shares_within_0.3_eV_of_the_conduction_band_bottom_percent": {"Re 5d": 55, "O 2p": 37, "Ca 3d": 4, "the rest": 4}, "shares_of_the_highest_filled_state_percent": {"Re 5d": 55, "O 2p": 41, "Ca 3d": 1, "the rest": 3}, "shares_of_the_lowest_empty_state_percent": {"Re 5d": 54, "O 2p": 34, "Ca 3d": 8, "the rest": 4}, "other_spins_edge_below_the_valence_band_top_eV": 2.98, "other_spins_edge_above_the_conduction_band_bottom_eV": 0.22, "top_and_bottom_have_opposite_spins": false}, "structure": {"cell": {"a": 5.233, "b": 12.43, "c": 4.997}, "sites": [["Ca", "4c", 0, 0.1548, 0.25], ["Re", "4c", 0, 0.4166, 0.25], ["O", "8d", 0.2093, 0.4586, 0.5278], ["O", "8d", 0.2025, 0.3171, 0.0937]], "relaxed_in": "r²SCAN", "starting_structure": "a calculated one from the Alexandria database"}, "ground_state": {"method": "r²SCAN", "program": "our DFT code", "energy_above_hull_meV_per_atom": 0, "magnetic_order": "ferromagnetic", "kind_of_order_is_decided_in_this_method": false}, "notes_on_the_results": {"notes": ["The remaining notes are on the crystal's structure and ground state.", "The magnetic order is undecided, since the lowest states are too close to rank with confidence.", "The gap depends on the order: in r²SCAN and on the same k-points, another state, with opposed spins and no net moment, has a gap that is 0.23 eV wider.", "Without a U, the gap in r²SCAN of a compound with moments on an open d shell can be several times too narrow."]}, "run_times": {"this_property": ["Our DFT code, r²SCAN single point with density of states, 2 runs (24 atoms, 108 k-points, 605-point k-mesh for the density of states, spin-polarised): 1.9 min each on 16 vCPUs (Intel Xeon).", "Of these, the runs added for the analysis of the shells (methods run: r²SCAN) used 31 vCPU-minutes.", "Of these, the runs added for the analysis of the band edges (methods run: r²SCAN) used 30 vCPU-minutes.", "A calculation may also rest on runs that weren't added for it."]}}